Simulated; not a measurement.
{"formula": "Rb3PaNp3S8", "space_group": "R-3m", "property": "magnetic ordering temperature, exchange couplings and magnons", "method": {"name": "r²SCAN+rVV10 fit to collinear orders' energies, with a classical Monte Carlo", "program": "The DFT code and UppASD 6.0.2", "known_error": "Our tests had too few crystals with such spins to give its error."}, "notes": ["These values belong to the calculated collinear order, which may well not be the real one, and another order would have others.", "The Curie–Weiss temperature is much rougher than an ordering temperature, and can have the wrong sign where couplings compete.", "The remaining notes are on the crystal's structure and ground state.", "Few compounds of Pa have been made, so a missing competing phase is likelier than usual.", "A partly filled 5f shell has several states in r²SCAN, and a calculation can end in one that is up to 0.1 eV per atom above the lowest, with another gap and another ranking of the magnetic orders.", "The ground state's moments on protactinium and neptunium are the spins alone, without the orbital moments that spin–orbit coupling brings. The real moments on protactinium and neptunium, and their order, may be quite different, or they may vanish.", "r²SCAN puts the filled 5f levels of protactinium and neptunium too high and the empty ones too low, so the real gap may be much wider than r²SCAN's.", "r²SCAN+rVV10 can choose the wrong magnetic order, or give one to a crystal that really has none."], "caution": "Some of these results are doubtful; see the notes after them.", "values": {"curie_temperature_K": null}, "structure": {"cell": {"a": 8.267, "c": 23.036}, "sites": [["Rb", "9d", 0.5, 0, 0.5], ["Pa", "3a", 0, 0, 0], ["Np", "9e", 0.5, 0, 0], ["S", "6c", 0, 0, 0.2684], ["S", "18h", 0.1627, 0.8373, 0.0636]], "relaxed_in": "r²SCAN+rVV10", "starting_structure": "a calculated one from the Alexandria database"}, "ground_state": {"method": "r²SCAN+rVV10", "program": "dft", "energy_above_hull_meV_per_atom": 12, "magnetic_order": "ferromagnetic", "kind_of_order_is_decided_in_this_method": false}, "notes_on_the_results": {"notes": ["The fit is too poor for any of the figures below to be given as a value. Such a misfit comes from couplings of more than two spins, from orbitals that are filled differently in different orders, or from longer couplings than could be fitted.", "The couplings are from the energies of collinear orders, with the relaxed crystal held. 19 runs were made, in cells of up to 30 atoms, of which 1 is left out, for moments that changed their sizes or directions. The k-meshes have 24 to 50 points.", "They are fitted to E = −Σ J e·e over pairs of unit vectors, so a positive J favours parallel spins. There are 7 couplings, out to 8.3 Å, which take in those of longer bonds. Of the couplings, 4 are too small to tell from none, and taken as none. The fit has no separate term for 2 bonds within that reach, the shortest at 8.27 Å, so their couplings are either missing or taken in by others. The fit misses the energies by 14 meV per spin, where those energies span 57 meV per spin. The spins are Pa 1.0 and Np 4.0 μB, by the orders' net moments. Spin–orbit coupling is left out, and the functional describes the f moments of Np and Pa badly, so what follows may be far from the truth.", "The chief couplings in meV, each with the first atom's number of such neighbours: Pa–Np −16.2 (6 at 4.13 Å), +16.7 (6 at 7.16 Å); Np–Np +12.1 (4 at 7.16 Å).", "All of one atom's couplings add up to: Pa +2.78, Np +49.3 meV.", "Cooled in UppASD, the model ends in a spiral or canted state, 36 meV per spin below this order. That gain is 65.9% of the cooled state's energy. In that state the Pa–Np pairs at 4.13 Å that are parallel in this order have a mean cosine of −0.50.", "In a classical Monte Carlo (UppASD) the cooled state orders at 234 K, against 438 K in mean field. That state isn't the collinear order that was calculated. In one direction its order has next to no stiffness, since its layers or chains are hardly coupled or since couplings cancel, and a lone layer or chain of such spins never quite orders. So the Monte Carlo's figure is only an estimate: the temperature at which the order spreads across the finite sample that was simulated, or across one of its layers. Whether and where the real crystal orders would depend on its anisotropy and on quantum fluctuations, which are left out. The Curie–Weiss temperature is +185 K for these classical spins.", "With the same couplings, quantum spins that all had one S would have mean-field and Curie–Weiss temperatures (S + 1)/S times as large as these classical ones. But the model's moments differ in size, and if the real spins do too, no such factor holds.", "The remaining notes are on the crystal's structure and ground state.", "The magnetic order is undecided, since the lowest states are too close to rank with confidence.", "The gap depends on the order: in r²SCAN+rVV10 and on the same k-points, another state, with opposed spins and no net moment, has a gap that is 0.12 eV wider."]}, "run_times": {"this_property": ["r²SCAN+rVV10 single point, 2 runs (15 atoms, 50 k-points, spin-polarised): 7.7 to 16 min each on 4 vCPUs.", "r²SCAN+rVV10 single point, 17 runs (spin-polarised): from 6.0 min (30 atoms, 25 k-points) to 31 min (30 atoms, 24 k-points) on 16 vCPUs (Intel Xeon), summing to 5.1 h.", "UppASD, classical Heisenberg Monte Carlo temperature scan with the model's ground state (4 spins and 18 couplings per cell, supercells of some thousands of spins): 82 s on 16 vCPUs (AMD EPYC).", "Together these used 83 vCPU-hours."]}}